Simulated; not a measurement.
{"formula": "Th3Co3Sb4", "space_group": "I-43d", "property": "electric field gradients and quadrupole couplings", "method": {"name": "r²SCAN", "program": "dft", "known_error": "In our tests on 74 crystals, none a known magnet or with a U, 83 quadrupole couplings lay typically 10% from the measured ones, but small ones can be far off, and in four salts with nearly degenerate d orbitals Fe's Mössbauer splittings were mostly 1.6 to 3 times too large."}, "notes": ["The gradients are for atoms at rest. Vzz is the tensor's principal value of largest size. A coupling is the size of eQVzz/h, for the isotope's tabulated quadrupole moment Q (Stone, IAEA, INDC(NDS)-0833, 2021).", "Spin–orbit coupling is left out, which can move the gradients at and beside Th and Sb. In our tests it moved some heavy elements' by next to nothing, and Bi's in Bi₂Se₃ by over half.", "We haven't compared a gradient at Th with measurement, so the known error doesn't cover it.", "The gradients are those of the magnetic state, whose order, uneven filling of the orbitals or slight distortion can give a site a gradient or an asymmetry that the structure's symmetry forbids. Where it makes a site's atoms differ, the largest is given. An NQR line leaves out the hyperfine field of that order, which would split it.", "The remaining notes are on the crystal's structure and ground state.", "r²SCAN puts the magnetic metals Cr, Fe and Co too low in energy beside many of their compounds, so one that has been made can seem unstable, most of all where that element is among its competing phases.", "r²SCAN can give a metal moments that are too large, or that the real one lacks, and can choose the wrong order."], "caution": "Some of these results are doubtful; see the notes after them.", "structure": {"cell": {"a": 9.637}, "sites": [["Th", "12a", 0.375, 0, 0.25], ["Co", "12b", 0.875, 0, 0.25], ["Sb", "16c", 0.0768, 0.0768, 0.0768]], "relaxed_in": "r²SCAN", "starting_structure": "a measured one from the Crystallography Open Database"}, "values": {"sites": {"Th": {"Vzz_1e21_V_per_m2": 16.3, "asymmetry": 0.0, "isotope": "229Th", "quadrupole_coupling_size_MHz": 1228, "highest_NQR_line_MHz": 368}, "Co": {"Vzz_1e21_V_per_m2": -1.51, "asymmetry": 0.0, "isotope": "59Co", "quadrupole_coupling_size_MHz": 15.4, "highest_NQR_line_MHz": 3.29}, "Sb": {"Vzz_1e21_V_per_m2": -6.51, "asymmetry": 0.0, "Vzz_axis": "along ⟨111⟩", "isotope": "121Sb", "quadrupole_coupling_size_MHz": 85.5, "highest_NQR_line_MHz": 25.7}}}, "ground_state": {"method": "r²SCAN", "program": "dft", "energy_above_hull_meV_per_atom": 67, "magnetic_order": "ferromagnetic"}, "notes_on_the_results": {"notes": ["Among the atoms of Sb, Vzz lies along 4 different directions.", "By Löwdin's projections, Sb's p orbital along the axis of Vzz holds 1.24 electrons, and the two across it 1.18 each on average. These counts move charge from anions to cations, so they compare only between sites with like neighbours, and to about 0.03 electron. In our tests an imbalance of under 0.2 electron followed the gradient poorly.", "At Th and Co, a coarser mesh of k-points may change the gradient by up to a quarter, or by 0.04 × 10²¹ V/m² where it is small."]}, "run_times": {"this_property": ["r²SCAN single point with electric field gradients, 2 runs (20 atoms, spin-polarised): 80 s (6×6×6 k-mesh) and 2.1 min (8×8×8 k-mesh) on 16 vCPUs (AMD EPYC).", "r²SCAN single point (20 atoms, 6×6×6 k-mesh, spin-polarised): 82 s on 16 vCPUs (AMD EPYC).", "Together these used 77 vCPU-minutes."]}}